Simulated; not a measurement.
{"material": "amorphous Si₀.₈B₀.₂O₁.₃₈N₀.₃₅ on InAs", "family": "amorphous insulators on silicon, germanium and other cubic channels", "design": {"channel": "InAs", "host": "Si", "guest": "B", "share": 0.2, "nitrogen": 0.2}, "what": "one periodic stack of amorphous Si₀.₈B₀.₂O₁.₃₈N₀.₃₅ and InAs(001), with two interfaces", "formula": "In48As40B13N25O100Si53", "method": "A stack is periodic, with two abrupt interfaces on InAs(001), and has no native oxide, interlayer, hydrogen or fixed charge. Both of the channel's faces end in In. The insulator has just enough extra anions to take the electrons of the faces' cut bonds. The insulator was melted and quenched between the faces by the learned potential PET-MAD, with every mass set to 25 u, under restraints that keep the channel whole, its back bonds free of anions, the anions apart and the film unpolarised. Then r²SCAN relaxed it for up to about eight steps at one k-point, with the channel's inner planes held, and lined up the two sides by the potentials at their atoms. The insulator's edges are medians over 6 cells of the glass alone, which PET-MAD quenched and r²SCAN relaxed. They are from PBE0 with 1/ε∞ of exact exchange, in one snapshot of PET-MAD's zero-point and 300 K vibrations. The channel's edges are HSE06's at r²SCAN's lattice, with the valence edge raised as spin–orbit coupling raises r²SCAN's. The code is our DFT code, but for the channel's lattice and spin–orbit shift and the glass's ε∞, which are VASP's.", "check_against_measurements": {"summary": "This method failed its check, against internal photoemission from one group on 12 channels and photoemission from seven groups on silicon. Between channels, a change in the insulator's conduction edge over the channel's valence edge was 0.68 eV off (root mean square), where 0.5 was allowed and predicting no change gives 0.70. A change of insulator was 0.69 eV off for electrons, against 0.64, and 0.87 for holes, against 0.92. Without silica, both were about twice as far off as predicting no change. Against internal photoemission, the conduction edges of insulators other than silica lay 0.5 eV too low on silicon, on average, and 0.5 eV too high on germanium. Barriers for holes were 0.7 eV too high on average, and Al₂O₃'s and HfO₂'s on silicon 0.9 to 2.3 eV too high. Nine of the alloy channels weren't compared, SiGe among them. The channel's gap, which the barrier for electrons subtracts, is unchecked, as are the density, the permittivity and the bonds.", "properties": {}}, "caveats": ["The potential feels no long-range field, and it sets where the ions near the interface end up, and so the interface's dipole. Melting eight pairs again in r²SCAN moved their mean barriers by up to 0.7 eV, and the standard errors leave that out.", "A stack has a gap if r²SCAN gives it over 0.3 eV at its one k-point. The others are averaged in, and the mean is unsound if they are the majority.", "By our own rule, a cell is partly crystallised if its cations' strongest Bragg peak is over half a perfect crystal's. Glassy ones have 0.15 to 0.4 of it, and some lie between.", "The hybrid's gaps of these glasses can miss those of real films by about 2 eV either way. Silica's is 9.9 eV against a measured 8.9 (Afanas'ev and Stesmans, 2000)."], "this_stack": {"electron_barrier_ev": 5.13, "hole_barrier_ev": 2.912, "r2scan_gap_at_one_k_point_ev": 0.332}, "mean_of_all_stacks": {"electron_barrier_ev": null, "hole_barrier_ev": null, "percent_with_a_gap": 40.0}, "partly_crystallised": false, "strongest_bragg_peak_of_the_cations": 0.127, "mean_atom_of_the_channel_faces": {"bonds_to_insulator_anions": 2.0, "bonds_to_insulator_cations": 0.188, "bonds_along_the_face": 0.0, "share_with_under_four_bonds": 0.125}, "largest_force_left_ev_angstrom": 0.684, "quench_ps": 13.8, "structure_from_learned_potential": {"lattice_angstrom": [[12.219, 0.0, 0.0], [0.0, 12.219, 0.0], [0.0, 0.0, 34.731]], "sites_fractional": [["In", 0.0305, 0.9432, 0.4434], ["In", 0.2072, 0.2839, 0.4349], ["In", 0.0517, 0.5027, 0.4373], ["In", 0.3072, 0.7981, 0.431], ["In", 0.5039, 0.0149, 0.4382], ["In", 0.7377, 0.2556, 0.4367], ["In", 0.4942, 0.5076, 0.448], ["In", 0.7143, 0.7156, 0.4404], ["As", 0.1124, 0.3836, 0.3785], ["As", 0.3721, 0.1546, 0.4017], ["As", 0.1489, 0.8814, 0.3875], ["As", 0.3885, 0.6273, 0.3957], ["As", 0.6215, 0.3958, 0.3993], ["As", 0.8659, 0.1288, 0.3937], ["As", 0.6304, 0.8764, 0.3977], ["As", 0.8857, 0.6221, 0.4043], ["In", 0.9869, 0.2395, 0.3477], ["In", 0.2676, 0.0233, 0.3509], ["In", 0.003, 0.7512, 0.3529], ["In", 0.2613, 0.5103, 0.3494], ["In", 0.5046, 0.2604, 0.3534], ["In", 0.7526, 0.9972, 0.351], ["In", 0.5057, 0.7531, 0.3506], ["In", 0.7585, 0.5063, 0.3534], ["As", 0.125, 0.125, 0.3078], ["As", 0.375, 0.375, 0.3078], ["As", 0.125, 0.625, 0.3078], ["As", 0.375, 0.875, 0.3078], ["As", 0.625, 0.125, 0.3078], ["As", 0.875, 0.375, 0.3078], ["As", 0.625, 0.625, 0.3078], ["As", 0.875, 0.875, 0.3078], ["In", 0.0, 0.0, 0.2639], ["In", 0.25, 0.25, 0.2639], ["In", 0.0, 0.5, 0.2639], ["In", 0.25, 0.75, 0.2639], ["In", 0.5, 0.0, 0.2639], ["In", 0.75, 0.25, 0.2639], ["In", 0.5, 0.5, 0.2639], ["In", 0.75, 0.75, 0.2639], ["As", 0.125, 0.375, 0.2199], ["As", 0.375, 0.125, 0.2199], ["As", 0.125, 0.875, 0.2199], ["As", 0.375, 0.625, 0.2199], ["As", 0.625, 0.375, 0.2199], ["As", 0.875, 0.125, 0.2199], ["As", 0.625, 0.875, 0.2199], ["As", 0.875, 0.625, 0.2199], ["In", 0.0, 0.25, 0.1759], ["In", 0.25, 0.0, 0.1759], ["In", 0.0, 0.75, 0.1759], ["In", 0.25, 0.5, 0.1759], ["In", 0.5, 0.25, 0.1759], ["In", 0.75, 0.0, 0.1759], ["In", 0.5, 0.75, 0.1759], ["In", 0.75, 0.5, 0.1759], ["As", 0.125, 0.125, 0.1319], ["As", 0.375, 0.375, 0.1319], ["As", 0.125, 0.625, 0.1319], ["As", 0.375, 0.875, 0.1319], ["As", 0.625, 0.125, 0.1319], ["As", 0.875, 0.375, 0.1319], ["As", 0.625, 0.625, 0.1319], ["As", 0.875, 0.875, 0.1319], ["In", 0.9972, 0.0065, 0.0882], ["In", 0.242, 0.2559, 0.0879], ["In", 0.9956, 0.5057, 0.0882], ["In", 0.2415, 0.7571, 0.088], ["In", 0.4941, 0.0055, 0.0887], ["In", 0.7432, 0.2587, 0.0876], ["In", 0.4981, 0.499, 0.0882], ["In", 0.7449, 0.754, 0.0899], ["As", 0.1138, 0.3776, 0.0432], ["As", 0.3697, 0.1341, 0.0437], ["As", 0.1124, 0.8809, 0.0413], ["As", 0.3707, 0.6289, 0.046], ["As", 0.6162, 0.3769, 0.041], ["As", 0.8781, 0.1401, 0.0444], ["As", 0.6148, 0.8723, 0.047], ["As", 0.8693, 0.6348, 0.0457], ["In", 0.9779, 0.2758, 0.9948], ["In", 0.2721, 0.9809, 0.005], ["In", 0.9512, 0.7887, 0.0001], ["In", 0.2342, 0.5182, 0.0048], ["In", 0.5085, 0.2343, 0.9964], ["In", 0.7315, 0.0189, 0.0118], ["In", 0.5207, 0.7177, 0.0025], ["In", 0.7414, 0.5143, 0.0014], ["O", 0.8217, 0.2245, 0.6773], ["O", 0.3513, 0.6881, 0.6597], ["B", 0.5906, 0.0274, 0.8146], ["O", 0.5235, 0.3851, 0.883], ["B", 0.7511, 0.633, 0.5777], ["O", 0.7991, 0.8652, 0.7521], ["N", 0.5087, 0.722, 0.6029], ["O", 0.7285, 0.0186, 0.9222], ["O", 0.0178, 0.1771, 0.6916], ["O", 0.6264, 0.6059, 0.478], ["N", 0.7192, 0.496, 0.7621], ["Si", 0.6458, 0.4999, 0.6671], ["N", 0.6514, 0.6336, 0.9751], ["O", 0.3958, 0.7449, 0.7435], ["Si", 0.3827, 0.1262, 0.8267], ["O", 0.5141, 0.9079, 0.7301], ["Si", 0.8944, 0.1252, 0.695], ["Si", 0.8083, 0.3038, 0.8579], ["O", 0.6046, 0.1788, 0.9015], ["O", 0.8961, 0.1624, 0.5507], ["O", 0.0257, 0.7707, 0.4554], ["Si", 0.2476, 0.409, 0.8481], ["O", 0.4768, 0.1351, 0.5313], ["Si", 0.0102, 0.4469, 0.6854], ["Si", 0.019, 0.1519, 0.5672], ["Si", 0.1158, 0.763, 0.4889], ["O", 0.0892, 0.1028, 0.7543], ["N", 0.1824, 0.4356, 0.466], ["Si", 0.5133, 0.7736, 0.7265], ["O", 0.3958, 0.4357, 0.4876], ["Si", 0.21, 0.7939, 0.5847], ["O", 0.9578, 0.7708, 0.7956], ["Si", 0.7504, 0.9916, 0.7492], ["Si", 0.3574, 0.1968, 0.689], ["N", 0.0972, 0.1226, 0.8768], ["Si", 0.6994, 0.962, 0.6079], ["O", 0.5127, 0.9904, 0.9216], ["O", 0.6732, 0.0247, 0.7118], ["N", 0.9365, 0.4247, 0.729], ["O", 0.0201, 0.0899, 0.6081], ["Si", 0.8925, 0.7044, 0.8342], ["B", 0.7879, 0.805, 0.8867], ["Si", 0.4477, 0.8879, 0.9412], ["Si", 0.7597, 0.4931, 0.8098], ["Si", 0.1118, 0.0338, 0.8366], ["B", 0.1554, 0.8542, 0.6513], ["O", 0.7528, 0.8594, 0.6305], ["O", 0.2031, 0.2901, 0.8608], ["O", 0.2889, 0.0227, 0.5333], ["O", 0.5893, 0.5875, 0.9018], ["Si", 0.3998, 0.5215, 0.804], ["O", 0.9372, 0.0665, 0.9243], ["O", 0.4083, 0.263, 0.7254], ["O", 0.4936, 0.5032, 0.7723], ["O", 0.9003, 0.2114, 0.8653], ["Si", 0.1205, 0.1898, 0.7211], ["Si", 0.5545, 0.5087, 0.8673], ["Si", 0.3242, 0.6859, 0.5197], ["O", 0.6256, 0.7933, 0.5076], ["O", 0.9417, 0.2565, 0.774], ["O", 0.5657, 0.5067, 0.7041], ["O", 0.6841, 0.1787, 0.5461], ["Si", 0.408, 0.0368, 0.5526], ["N", 0.258, 0.5669, 0.532], ["N", 0.982, 0.2808, 0.9326], ["N", 0.7683, 0.5552, 0.6843], ["Si", 0.6126, 0.0703, 0.9346], ["O", 0.8308, 0.3863, 0.8228], ["O", 0.9503, 0.8834, 0.6097], ["B", 0.0913, 0.6555, 0.8655], ["Si", 0.0088, 0.7068, 0.6798], ["O", 0.853, 0.9232, 0.9753], ["Si", 0.1497, 0.3731, 0.568], ["O", 0.665, 0.0008, 0.7864], ["B", 0.6498, 0.1551, 0.8639], ["O", 0.4438, 0.261, 0.9412], ["O", 0.3243, 0.2867, 0.6567], ["O", 0.6865, 0.3756, 0.6563], ["N", 0.2915, 0.5975, 0.7887], ["O", 0.031, 0.5789, 0.6894], ["O", 0.6193, 0.0087, 0.4982], ["O", 0.4131, 0.8949, 0.4592], ["O", 0.7891, 0.7771, 0.8482], ["Si", 0.2441, 0.3934, 0.6512], ["Si", 0.8529, 0.5598, 0.6438], ["N", 0.9132, 0.4292, 0.649], ["Si", 0.8076, 0.3266, 0.647], ["O", 0.7929, 0.3654, 0.8991], ["Si", 0.2757, 0.694, 0.7514], ["Si", 0.957, 0.1603, 0.4571], ["Si", 0.9973, 0.6244, 0.9168], ["O", 0.1292, 0.9048, 0.4954], ["Si", 0.8236, 0.5245, 0.7296], ["O", 0.454, 0.6632, 0.5138], ["N", 0.6188, 0.1126, 0.9795], ["O", 0.0652, 0.6809, 0.5218], ["O", 0.0889, 0.085, 0.5357], ["O", 0.1457, 0.6776, 0.5891], ["O", 0.4253, 0.8874, 0.6472], ["Si", 0.121, 0.793, 0.8025], ["O", 0.4762, 0.0303, 0.8159], ["O", 0.352, 0.4042, 0.8195], ["N", 0.2201, 0.4856, 0.9508], ["O", 0.125, 0.3884, 0.6733], ["O", 0.5924, 0.5528, 0.6292], ["O", 0.7167, 0.7604, 0.9117], ["N", 0.9772, 0.6853, 0.8715], ["O", 0.8639, 0.6446, 0.7451], ["Si", 0.5864, 0.6669, 0.5195], ["O", 0.5896, 0.0067, 0.627], ["O", 0.099, 0.3115, 0.7405], ["O", 0.8987, 0.019, 0.6671], ["O", 0.2382, 0.8496, 0.6252], ["Si", 0.4577, 0.7571, 0.6454], ["O", 0.28, 0.4772, 0.8859], ["O", 0.218, 0.3962, 0.6061], ["N", 0.1286, 0.6035, 0.9003], ["Si", 0.8497, 0.9702, 0.9311], ["O", 0.8001, 0.2798, 0.6032], ["O", 0.074, 0.4828, 0.5594], ["B", 0.2115, 0.5257, 0.9137], ["O", 0.2366, 0.1553, 0.7036], ["O", 0.5188, 0.1219, 0.7496], ["O", 0.3903, 0.2084, 0.7901], ["O", 0.2369, 0.3505, 0.5336], ["N", 0.5123, 0.7704, 0.9422], ["O", 0.9769, 0.7024, 0.9522], ["O", 0.6843, 0.9245, 0.5635], ["O", 0.4601, 0.569, 0.8427], ["O", 0.5963, 0.6873, 0.7494], ["N", 0.2472, 0.7265, 0.481], ["Si", 0.6003, 0.139, 0.5129], ["O", 0.0689, 0.2715, 0.5731], ["O", 0.6559, 0.4946, 0.8379], ["O", 0.971, 0.7916, 0.7138], ["N", 0.143, 0.6788, 0.8296], ["Si", 0.7861, 0.1737, 0.5761], ["Si", 0.9683, 0.1232, 0.7735], ["Si", 0.9826, 0.1735, 0.9006], ["Si", 0.4861, 0.2668, 0.8984], ["Si", 0.9914, 0.9875, 0.6354], ["O", 0.5411, 0.7455, 0.6823], ["Si", 0.5375, 0.0327, 0.7157], ["O", 0.778, 0.0681, 0.6041], ["O", 0.8854, 0.2661, 0.4679], ["N", 0.449, 0.0874, 0.6785], ["N", 0.6417, 0.6192, 0.5615], ["B", 0.9893, 0.3342, 0.7502], ["O", 0.136, 0.8914, 0.5661], ["O", 0.846, 0.3936, 0.9753], ["Si", 0.46, 0.0089, 0.6367], ["O", 0.1579, 0.483, 0.825], ["O", 0.6371, 0.0548, 0.8501], ["O", 0.7895, 0.5532, 0.6025], ["O", 0.1193, 0.9021, 0.8304], ["O", 0.8145, 0.7276, 0.5752], ["O", 0.6102, 0.2015, 0.4726], ["Si", 0.2718, 0.4502, 0.5037], ["O", 0.8661, 0.8782, 0.8985], ["B", 0.1976, 0.5853, 0.8134], ["O", 0.3087, 0.5016, 0.6626], ["Si", 0.8937, 0.771, 0.7506], ["B", 0.3046, 0.6041, 0.6788], ["O", 0.9326, 0.5094, 0.9201], ["O", 0.8431, 0.5932, 0.8175], ["O", 0.2538, 0.6166, 0.7134], ["O", 0.0863, 0.1698, 0.4503], ["O", 0.9274, 0.0407, 0.4738], ["B", 0.1881, 0.1804, 0.8597], ["N", 0.9118, 0.6898, 0.6441], ["N", 0.181, 0.7877, 0.7613], ["O", 0.9938, 0.0621, 0.8138], ["N", 0.2439, 0.0998, 0.8342], ["Si", 0.8579, 0.7889, 0.6146], ["Si", 0.1646, 0.9785, 0.5331], ["N", 0.8638, 0.0779, 0.7427], ["B", 0.4407, 0.2002, 0.7557], ["O", 0.3973, 0.0586, 0.5988], ["O", 0.1225, 0.7569, 0.6655], ["Si", 0.5933, 0.5519, 0.7473], ["Si", 0.599, 0.9076, 0.5294], ["N", 0.3283, 0.9009, 0.96], ["O", 0.1015, 0.9504, 0.658], ["O", 0.4768, 0.9249, 0.5453], ["Si", 0.6201, 0.6856, 0.9314], ["O", 0.3088, 0.7732, 0.555], ["Si", 0.1326, 0.5992, 0.5513], ["Si", 0.8905, 0.3883, 0.9306], ["O", 0.425, 0.1957, 0.8649], ["O", 0.6967, 0.2389, 0.8454], ["B", 0.5731, 0.6307, 0.5998]]}, "structure_after_r2scan": {"lattice_angstrom": [[12.219, 0.0, 0.0], [0.0, 12.219, 0.0], [0.0, 0.0, 34.731]], "sites_fractional": [["In", 0.0604, 0.9468, 0.4448], ["In", 0.1858, 0.2778, 0.4373], ["In", 0.0673, 0.5258, 0.4418], ["In", 0.3281, 0.7851, 0.4386], ["In", 0.4959, 0.0278, 0.4361], ["In", 0.7272, 0.2386, 0.4381], ["In", 0.496, 0.4927, 0.4494], ["In", 0.7072, 0.712, 0.4439], ["As", 0.1018, 0.3946, 0.382], ["As", 0.3557, 0.1564, 0.4008], ["As", 0.1612, 0.8569, 0.3906], ["As", 0.3964, 0.6201, 0.3972], ["As", 0.6181, 0.3818, 0.3997], ["As", 0.8616, 0.1294, 0.3916], ["As", 0.6238, 0.878, 0.4001], ["As", 0.8752, 0.6165, 0.4059], ["In", 0.9897, 0.2432, 0.3482], ["In", 0.2594, 0.0143, 0.3527], ["In", 0.9946, 0.7442, 0.3551], ["In", 0.2593, 0.5072, 0.351], ["In", 0.4975, 0.2531, 0.3534], ["In", 0.7475, 0.991, 0.3516], ["In", 0.5063, 0.7538, 0.3515], ["In", 0.754, 0.5027, 0.3546], ["As", 0.125, 0.125, 0.3078], ["As", 0.375, 0.375, 0.3078], ["As", 0.125, 0.625, 0.3078], ["As", 0.375, 0.875, 0.3078], ["As", 0.625, 0.125, 0.3078], ["As", 0.875, 0.375, 0.3078], ["As", 0.625, 0.625, 0.3078], ["As", 0.875, 0.875, 0.3078], ["In", 0.0, 0.0, 0.2639], ["In", 0.25, 0.25, 0.2639], ["In", 0.0, 0.5, 0.2639], ["In", 0.25, 0.75, 0.2639], ["In", 0.5, 0.0, 0.2639], ["In", 0.75, 0.25, 0.2639], ["In", 0.5, 0.5, 0.2639], ["In", 0.75, 0.75, 0.2639], ["As", 0.125, 0.375, 0.2199], ["As", 0.375, 0.125, 0.2199], ["As", 0.125, 0.875, 0.2199], ["As", 0.375, 0.625, 0.2199], ["As", 0.625, 0.375, 0.2199], ["As", 0.875, 0.125, 0.2199], ["As", 0.625, 0.875, 0.2199], ["As", 0.875, 0.625, 0.2199], ["In", 0.0, 0.25, 0.1759], ["In", 0.25, 0.0, 0.1759], ["In", 0.0, 0.75, 0.1759], ["In", 0.25, 0.5, 0.1759], ["In", 0.5, 0.25, 0.1759], ["In", 0.75, 0.0, 0.1759], ["In", 0.5, 0.75, 0.1759], ["In", 0.75, 0.5, 0.1759], ["As", 0.125, 0.125, 0.1319], ["As", 0.375, 0.375, 0.1319], ["As", 0.125, 0.625, 0.1319], ["As", 0.375, 0.875, 0.1319], ["As", 0.625, 0.125, 0.1319], ["As", 0.875, 0.375, 0.1319], ["As", 0.625, 0.625, 0.1319], ["As", 0.875, 0.875, 0.1319], ["In", 0.9954, 0.0075, 0.0864], ["In", 0.2509, 0.2464, 0.0891], ["In", 0.9986, 0.5018, 0.0891], ["In", 0.2448, 0.7523, 0.0865], ["In", 0.499, 1.0, 0.0878], ["In", 0.7543, 0.2487, 0.0856], ["In", 0.5018, 0.4947, 0.0869], ["In", 0.7492, 0.7498, 0.0896], ["As", 0.1291, 0.3773, 0.0478], ["As", 0.3725, 0.1258, 0.0429], ["As", 0.112, 0.8738, 0.0409], ["As", 0.375, 0.6226, 0.043], ["As", 0.623, 0.3696, 0.0407], ["As", 0.8972, 0.1475, 0.0401], ["As", 0.6238, 0.8701, 0.0458], ["As", 0.8725, 0.625, 0.0463], ["In", 0.03, 0.3041, 0.9867], ["In", 0.2726, 0.9715, 0.0042], ["In", 0.9565, 0.7721, 0.9993], ["In", 0.2468, 0.5018, 0.001], ["In", 0.5169, 0.2233, 0.9971], ["In", 0.7488, 0.0177, 0.0128], ["In", 0.536, 0.7094, 0.0036], ["In", 0.7548, 0.5002, 0.9999], ["O", 0.8291, 0.1905, 0.6797], ["O", 0.3529, 0.6497, 0.6576], ["B", 0.5966, 0.9972, 0.817], ["O", 0.5303, 0.3625, 0.8842], ["B", 0.7663, 0.5967, 0.5795], ["O", 0.8005, 0.8292, 0.7531], ["N", 0.5249, 0.6828, 0.6047], ["O", 0.7298, 0.9964, 0.9249], ["O", 0.0239, 0.1364, 0.6938], ["O", 0.6349, 0.5753, 0.4783], ["N", 0.7255, 0.4637, 0.7645], ["Si", 0.6542, 0.4618, 0.6691], ["N", 0.6608, 0.62, 0.9755], ["O", 0.4002, 0.708, 0.7451], ["Si", 0.3892, 0.0978, 0.8285], ["O", 0.5224, 0.8674, 0.7302], ["Si", 0.8988, 0.0892, 0.6969], ["Si", 0.8097, 0.2768, 0.8583], ["O", 0.6104, 0.1575, 0.9021], ["O", 0.9, 0.1219, 0.5512], ["O", 0.0781, 0.6958, 0.4517], ["Si", 0.251, 0.3796, 0.8541], ["O", 0.4833, 0.09, 0.5312], ["Si", 0.0182, 0.4112, 0.6874], ["Si", 0.0233, 0.112, 0.5671], ["Si", 0.1408, 0.7228, 0.4913], ["O", 0.0938, 0.0668, 0.7573], ["N", 0.1793, 0.4251, 0.47], ["Si", 0.5177, 0.7335, 0.7277], ["O", 0.3987, 0.4101, 0.4863], ["Si", 0.2192, 0.7553, 0.59], ["O", 0.9633, 0.7433, 0.7955], ["Si", 0.7535, 0.9566, 0.7511], ["Si", 0.3623, 0.1571, 0.6903], ["N", 0.1006, 0.0925, 0.8777], ["Si", 0.7059, 0.9212, 0.6113], ["O", 0.5134, 0.9773, 0.9255], ["O", 0.6771, 0.9914, 0.7139], ["N", 0.9439, 0.3902, 0.731], ["O", 0.0275, 0.0547, 0.609], ["Si", 0.8963, 0.6852, 0.8345], ["B", 0.793, 0.7875, 0.8862], ["Si", 0.4529, 0.8704, 0.9434], ["Si", 0.7653, 0.4699, 0.8121], ["Si", 0.1177, 0.0038, 0.8372], ["B", 0.157, 0.8247, 0.6552], ["O", 0.766, 0.823, 0.6344], ["O", 0.208, 0.259, 0.8645], ["O", 0.2931, 0.9776, 0.5345], ["O", 0.5891, 0.5658, 0.9042], ["Si", 0.4038, 0.4883, 0.8066], ["O", 0.9386, 0.0504, 0.9259], ["O", 0.4151, 0.2248, 0.726], ["O", 0.4988, 0.4665, 0.7752], ["O", 0.9024, 0.1849, 0.8648], ["Si", 0.1258, 0.1517, 0.7234], ["Si", 0.5593, 0.487, 0.869], ["Si", 0.3439, 0.6538, 0.528], ["O", 0.6419, 0.7576, 0.5076], ["O", 0.9463, 0.2218, 0.7757], ["O", 0.5736, 0.4666, 0.7063], ["O", 0.6886, 0.154, 0.5458], ["Si", 0.4153, 0.9904, 0.5522], ["N", 0.2732, 0.535, 0.537], ["N", 0.9904, 0.2667, 0.9285], ["N", 0.7756, 0.5191, 0.6861], ["Si", 0.617, 0.0545, 0.9369], ["O", 0.8368, 0.3638, 0.8253], ["O", 0.9612, 0.8483, 0.6118], ["B", 0.0933, 0.6311, 0.8666], ["Si", 0.017, 0.671, 0.6821], ["O", 0.8597, 0.9074, 0.9765], ["Si", 0.1571, 0.3338, 0.5672], ["O", 0.6697, 0.9671, 0.7888], ["B", 0.6544, 0.13, 0.8645], ["O", 0.4492, 0.2401, 0.9418], ["O", 0.3294, 0.2468, 0.6581], ["O", 0.6948, 0.3381, 0.658], ["N", 0.2945, 0.5606, 0.7901], ["O", 0.0402, 0.5433, 0.6918], ["O", 0.6469, 0.972, 0.5047], ["O", 0.4103, 0.9102, 0.4618], ["O", 0.796, 0.7633, 0.8474], ["Si", 0.2491, 0.3525, 0.6515], ["Si", 0.8622, 0.5232, 0.6461], ["N", 0.921, 0.3924, 0.6512], ["Si", 0.8161, 0.2901, 0.6486], ["O", 0.7894, 0.3325, 0.9004], ["Si", 0.2807, 0.6543, 0.7517], ["Si", 0.941, 0.1331, 0.4555], ["Si", 0.991, 0.6033, 0.9162], ["O", 0.1261, 0.8645, 0.495], ["Si", 0.8303, 0.4893, 0.7315], ["O", 0.4709, 0.6287, 0.5186], ["N", 0.6271, 0.1018, 0.9811], ["O", 0.0829, 0.6447, 0.5238], ["O", 0.0904, 0.0379, 0.5363], ["O", 0.1537, 0.6394, 0.5936], ["O", 0.4315, 0.8448, 0.6474], ["Si", 0.1279, 0.7608, 0.8021], ["O", 0.4823, 0.0008, 0.819], ["O", 0.3578, 0.3756, 0.8265], ["N", 0.1653, 0.4489, 0.956], ["O", 0.1317, 0.3516, 0.6745], ["O", 0.6031, 0.5121, 0.6304], ["O", 0.7221, 0.7377, 0.9101], ["N", 0.9817, 0.6701, 0.8718], ["O", 0.8721, 0.6097, 0.7466], ["Si", 0.6031, 0.6301, 0.5214], ["O", 0.5983, 0.9653, 0.632], ["O", 0.1043, 0.2742, 0.7419], ["O", 0.8986, 0.987, 0.6672], ["O", 0.2372, 0.826, 0.6281], ["Si", 0.4648, 0.7149, 0.6457], ["O", 0.2711, 0.4407, 0.8949], ["O", 0.2238, 0.3454, 0.6063], ["N", 0.1236, 0.5769, 0.9021], ["Si", 0.853, 0.9523, 0.9321], ["O", 0.8084, 0.2411, 0.6049], ["O", 0.0852, 0.4473, 0.5613], ["B", 0.1901, 0.4896, 0.9179], ["O", 0.2422, 0.1174, 0.7063], ["O", 0.5166, 0.0785, 0.7512], ["O", 0.3996, 0.1793, 0.7918], ["O", 0.2442, 0.3188, 0.5322], ["N", 0.521, 0.7552, 0.9428], ["O", 0.9642, 0.673, 0.9534], ["O", 0.6849, 0.8701, 0.5693], ["O", 0.4633, 0.5443, 0.8442], ["O", 0.6003, 0.6492, 0.7512], ["N", 0.2772, 0.7092, 0.4897], ["Si", 0.6083, 0.0979, 0.5143], ["O", 0.0753, 0.2317, 0.5689], ["O", 0.6625, 0.4755, 0.8405], ["O", 0.9748, 0.7587, 0.7147], ["N", 0.1474, 0.6488, 0.8308], ["Si", 0.7898, 0.1386, 0.5765], ["Si", 0.9716, 0.0884, 0.7755], ["Si", 0.9868, 0.1513, 0.8998], ["Si", 0.4917, 0.244, 0.8989], ["Si", 0.9959, 0.9549, 0.6375], ["O", 0.5431, 0.7003, 0.6838], ["Si", 0.5411, 0.9934, 0.7166], ["O", 0.7772, 0.0301, 0.6026], ["O", 0.8667, 0.2298, 0.4726], ["N", 0.4516, 0.0464, 0.6795], ["N", 0.6587, 0.5819, 0.5626], ["B", 0.9948, 0.2986, 0.7517], ["O", 0.1449, 0.8404, 0.565], ["O", 0.8634, 0.3825, 0.9742], ["Si", 0.4666, 0.9669, 0.638], ["O", 0.1639, 0.4537, 0.8301], ["O", 0.6441, 0.028, 0.852], ["O", 0.8022, 0.5166, 0.6044], ["O", 0.1284, 0.8727, 0.8289], ["O", 0.8286, 0.692, 0.5774], ["O", 0.6042, 0.1507, 0.471], ["Si", 0.278, 0.4253, 0.5051], ["O", 0.8695, 0.8605, 0.8996], ["B", 0.202, 0.5533, 0.8158], ["O", 0.313, 0.4629, 0.6609], ["Si", 0.8973, 0.7376, 0.7511], ["B", 0.3106, 0.5646, 0.6779], ["O", 0.9204, 0.4908, 0.9138], ["O", 0.846, 0.5722, 0.8195], ["O", 0.2654, 0.5753, 0.7135], ["O", 0.0745, 0.1458, 0.451], ["O", 0.9235, 0.0074, 0.4691], ["B", 0.1933, 0.15, 0.8616], ["N", 0.9217, 0.6528, 0.6463], ["N", 0.1836, 0.7464, 0.7605], ["O", 0.9963, 0.0298, 0.8163], ["N", 0.2505, 0.07, 0.8365], ["Si", 0.8695, 0.7529, 0.6171], ["Si", 0.1689, 0.9336, 0.5343], ["N", 0.8684, 0.0415, 0.7445], ["B", 0.4453, 0.1626, 0.7568], ["O", 0.409, 0.0123, 0.5985], ["O", 0.13, 0.7248, 0.6687], ["Si", 0.5981, 0.5142, 0.7493], ["Si", 0.6125, 0.8693, 0.5317], ["N", 0.3344, 0.876, 0.9639], ["O", 0.1011, 0.919, 0.663], ["O", 0.4851, 0.8806, 0.5427], ["Si", 0.626, 0.6677, 0.9314], ["O", 0.3282, 0.7324, 0.5655], ["Si", 0.1454, 0.5636, 0.555], ["Si", 0.8917, 0.3686, 0.9281], ["O", 0.4302, 0.1707, 0.8663], ["O", 0.6988, 0.2129, 0.8447], ["B", 0.5872, 0.5916, 0.6016]]}, "definitions": "The barrier for holes is the channel's valence edge less the insulator's, and that for electrons is the insulator's conduction edge less the channel's. By our own rule, the glass's valence edge passes over one filled level for every 20 anions, which in oxides usually puts it 0.2 to 0.7 eV under the highest, and with nitrogen can put it further. Its conduction edge passes over up to as many empty levels that are spread over fewer than ten atoms.", "notes_on_the_results": {"why_null": "Most of this design's stacks have no gap, so charge can cross their interfaces and pin the line-up. The mean barriers are left null, as are those of each stack with no gap."}, "run_times": ["r²SCAN and HSE06 on the channel's crystal in our DFT code (8 atoms): 52 s on 16 vCPUs (AMD EPYC).", "melt, quench and vibrations of the glass with PET-MAD, 6 runs (123 atoms): 1,423 to 1,888 s each on 4 vCPUs (AMD EPYC, Intel Xeon).", "r²SCAN relaxation of the glass in our DFT code, 6 runs (123 atoms): 105 to 310 s each on 16 vCPUs (AMD EPYC, Intel Xeon).", "levels of the glass in our DFT code, once with HSE06 and twice with dielectric-dependent PBE0, 6 runs (123 atoms): 286 to 684 s each on 16 vCPUs (AMD EPYC, Intel Xeon).", "melt and quench of the insulator on the channel with PET-MAD, 10 runs (279 atoms): 1,120 to 1,779 s each on 16 vCPUs (AMD EPYC).", "r²SCAN relaxation of the stack in our DFT code, 10 runs (279 atoms): 307 to 1,328 s each on 16 vCPUs (AMD EPYC, Intel Xeon)."]}